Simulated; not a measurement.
{"formula": "CaGeO3", "space_group": "P-1", "property": "point defect", "of": {"defect": "Ge on Ca's site", "site": ["Ca", "2i", 0.0652, 0.4325, 0.1678]}, "method": {"name": "HSE06 supercell at one k-point, with the atoms held where r²SCAN left them after a search in PBEsol, and corrected for its size", "program": "VASP 6.6.1, with our DFT code for the band gap and the permittivities, and pydefect 0.10.1 for the correction"}, "notes": ["Only the nearest neighbours are listed, so longer bonds may be left out.", "The remaining notes are on the crystal's structure and ground state.", "A crystal with this formula and space group has been made, but this one began from another, predicted structure, and needn't have the same arrangement of atoms.", "The gap in r²SCAN is typically 20 to 30% too narrow, by our tests."], "caution": "Some of these results are doubtful; see the notes after them.", "values": {"host_band_gap_eV": 5.22, "stable_charges": [2, 0], "further_charges_may_be_stable": true, "transition_levels": [{"charges": "+2/0", "above_valence_band_eV": 3.31, "below_conduction_band_eV": 1.92}]}, "structure": {"cell": {"a": 6.835, "b": 6.846, "c": 9.399, "alpha": 84.84, "beta": 70.65, "gamma": 77.32}, "sites": [["Ca", "2i", 0.0652, 0.4325, 0.1678], ["Ca", "2i", 0.2436, 0.2746, 0.4924], ["Ca", "2i", 0.2821, 0.8932, 0.8681], ["Ge", "2i", 0.1505, 0.9091, 0.2162], ["Ge", "2i", 0.2781, 0.7748, 0.4965], ["Ge", "2i", 0.4786, 0.4427, 0.8093], ["O", "2i", 0.0288, 0.2451, 0.7408], ["O", "2i", 0.0905, 0.1015, 0.0964], ["O", "2i", 0.0947, 0.6247, 0.5651], ["O", "2i", 0.1984, 0.9793, 0.3776], ["O", "2i", 0.2246, 0.5455, 0.9171], ["O", "2i", 0.3617, 0.8837, 0.6165], ["O", "2i", 0.3737, 0.3717, 0.2286], ["O", "2i", 0.4096, 0.7788, 0.104], ["O", "2i", 0.4803, 0.358, 0.634]], "relaxed_in": "r²SCAN", "starting_structure": "a calculated one from the Alexandria database"}, "ground_state": {"method": "r²SCAN", "program": "our DFT code", "energy_above_hull_meV_per_atom": 21, "magnetic_order": "none"}, "notes_on_the_results": {"notes": ["Charges from +2 to 0 were calculated, in a supercell of 90 atoms whose images lie 10.7 Å apart. There, at one mean-value k-point, away from Γ, VASP relaxed 13 defect structures with PBEsol, and then, with r²SCAN, the best at each charge that the defect held. A relaxation stops, often at its first step in the second functional, once it is predicted to gain under 4 meV more in the first or 8 meV in the second, and that gain is counted. One that runs out of steps may have up to 50 meV left. The size correction (after Kumagai and Oba) uses a static permittivity of 8.3 to 14.5 by axis. Of three sites it is on the one that is lowest at a charge of +2, by 1.02 and 1.40 eV in PBEsol. Its other charges were started only there, and on another site its levels may differ.", "VASP then ran HSE06 on three of the defect's structures and on the perfect cell, with the atoms held. Those are the states that were stable in r²SCAN or might become so, and the hybrid hasn't tested any other charge. The valence-band top is the perfect cell's highest level, moved by r²SCAN's step from its k-point to the true top, and the gap of 5.2 eV is HSE06's by our DFT code.", "As the Fermi level rises through the gap, the defect's charge goes from +2 to 0. (+2/0) lies 3.31 eV above the valence-band top and 1.92 eV below the conduction-band bottom. It takes more than one electron at once (negative U), and there the charge +1 lies 0.58 eV higher. No negative state was found to be stable in the gap.", "Counting from the valence-band top, the study from r²SCAN's energies, in the same gap, has (+2/0) at 3.31 eV.", "At a charge of +2, it has 6 O at 1.90 to 2.02 Å, where Ca had 6 O at 2.31 to 2.42 Å. At a charge of 0, it has 4 O at 2.02 to 2.52 Å, where Ca had 6 O at 2.31 to 2.42 Å (of which 2 O are now 2.64 to 2.69 Å away).", "No run was made at a negative charge, since the search stops where PBEsol shows no level of the defect's own for more electrons, so such a state isn't ruled out.", "HSE06 often makes so wide a gap too narrow, by a few tenths of an eV or, in the widest, by over 2 eV, so levels may lie further from one edge or both than is given, and one just inside the true gap may be missed.", "The remaining notes are on the crystal's structure and ground state.", "The crystal lies 21 meV per atom above another structure of this formula, one from the Materials Project in space group I4_1/a."], "on_the_method": {"known_error": "This sort of defect wasn't checked systematically, but donors' levels deeper than 0.1 eV were 0.3 eV from measured ones on average, and anion vacancies' 0.5 eV."}}, "run_times": {"this_property": ["Our DFT code, r²SCAN single point (30 atoms, 24 k-points): 34 s on 4 vCPUs (Intel Xeon).", "Our DFT code, HSE06 single point with band energies (30 atoms, 18 k-points, bands at 3 k-points): 4.2 min on 16 vCPUs (Intel Xeon).", "Our DFT code, r²SCAN single point with band energies (30 atoms, 60 k-points, bands at 4 k-points): 9 s on 16 vCPUs (AMD EPYC).", "Our DFT code, r²SCAN DFPT Γ-point phonons, permittivity and Born charges with their ground state (30 atoms, 24 k-points, further k-points of its own for the field's response): 79 s on 16 vCPUs (AMD EPYC).", "pydefect, finite-size charge corrections, 12 runs: 2 to 3 s each on 4 vCPUs (AMD EPYC), summing to 28 s.", "Its runs, timed or not, include those on the perfect crystal, and the semilocal search for the defect's structures."]}}